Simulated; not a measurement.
{"formula": "Sn2TeI2", "space_group": "R-3m", "property": "refractive index and optical absorption", "method": {"name": "r²SCAN+rVV10 by independent particles, moved to HSE06's gap, without excitons, local fields, phonons or spin–orbit coupling", "program": "dft", "known_error": "In our tests on 54 crystals with direct gaps over 1.2 eV, it missed the refractive index measured below the gap by 3% on average, while Abbe numbers were about a quarter too high, and absorption near the edge was often only half the measured."}, "notes": ["Local fields would lower the index and the absorption most for light polarised perpendicular to its layers. In our tests on four layered semiconductors, that index less the one within the layers was 0.2 to 0.6 too high, so a large birefringence may be half the real one, and a small one many times too small or of the wrong sign. If p, d or f levels of Te and I form a band edge, spin–orbit coupling mixes them, which can brighten a weak or forbidden transition, though not one that parity forbids, and can shrink the spread between polarisations.", "The onsets share the error of HSE06's gap. In our tests on 150 semiconductors to which it gave 1 to 4 eV, HSE06 missed the measured gap by 0.3 eV on average, and was up to about 1 eV too narrow in ionic ones.", "The remaining notes are on the crystal's structure and ground state.", "With spin–orbit coupling a gap in r²SCAN+rVV10 is usually too narrow, so it needn't be nearer the real one than the gap without."], "caution": "Some of these results are doubtful; see the notes after them.", "values": {"refractive_index_at_long_wavelengths": 3.52, "electronic_permittivity": 12.4, "refractive_index_at_589_nm": 4.73, "refractive_index_at_589_nm_by_polarisation": {"across c": 4.81, "along c": 4.59}, "birefringence_at_long_wavelengths": 0.192, "birefringence_at_589_nm": 0.227, "abbe_number": null, "onset_of_direct_absorption_at_1_per_μm_eV": 1.64, "onset_above_band_gap_eV": 0.39, "onset_of_direct_absorption_at_10_per_μm_eV": 1.96, "direct_absorption_at_589_nm_per_μm": 15, "efficiency_of_an_ideal_solar_cell_0.5_μm_thick_by_direct_absorption_percent": 24.3}, "structure": {"cell": {"a": 4.474, "c": 32.076}, "sites": [["Sn", "6c", 0, 0, 0.3907], ["Te", "3a", 0, 0, 0], ["I", "6c", 0, 0, 0.2178]], "relaxed_in": "r²SCAN+rVV10", "starting_structure": "a calculated one, made by putting other elements into a structure from the Materials Project or the Crystallography Open Database and relaxing it with the learned potential PET-OMat"}, "ground_state": {"method": "r²SCAN+rVV10", "program": "dft", "energy_above_hull_meV_per_atom": 13, "magnetic_order": "none"}, "notes_on_the_results": {"notes": ["Every transition is moved up by 0.22 eV, which makes the least direct gap 1.24 eV, as in HSE06. That is also its band gap.", "The transition across r²SCAN+rVV10's least direct gap, at Γ, is weak: its Kane energy 2|p|²/m is 0.48 eV, as a mean over polarisations (0.00 across c and 1.4 along c). The first transition at that point whose mean Kane energy is 1 eV or more lies 0.43 eV higher.", "Direct absorption that is under 1 per μm, but can still matter in a thick piece, begins at the least direct gap of 1.24 eV.", "Some polarisation reaches 1 per μm at 1.56 eV, and at 1.64 eV all of them do, a spread of 0.09 eV. By axis, it is first reached at 1.64 eV across c and 1.56 eV along c.", "Up to 8 eV, the mean ε₂, smoothed by 0.1 eV, has peaks of 25 at 2.7 eV, 22 at 3.5 eV and 5.1 at 7.5 eV.", "Light of 589 nm lies above the direct gap, so the index there is the real part of a complex one, which we haven't tested and which can change fast with the wavelength. The mean index rises by 0.6206 from 656 to 486 nm, for an Abbe number of 6.0, which doesn't count, since the crystal absorbs at or near those wavelengths.", "Sunlight (AM1.5G) offers 37.9 mA/cm² above the band gap of 1.24 eV, of which a film 500 nm thick on a mirror, with no reflection at its front, absorbs 28.0. With only the radiative loss of a perfect absorber with that gap, a film's efficiency would be 24.3%.", "Spin–orbit coupling, which is left out, narrows the least direct gap by 0.19 eV, and may move the onsets by as much.", "The remaining notes are on the crystal's structure and ground state.", "At its size, the gap in r²SCAN+rVV10 is typically 20 to 40% too narrow, by our tests, and can be under half the real one."]}, "run_times": {"this_property": ["HSE06 single point with band energies (5 atoms, 100 k-points, bands at 4 k-points): 16 s on 16 vCPUs (AMD EPYC).", "r²SCAN+rVV10 single point with independent-particle optics (5 atoms, 100 k-points, 71 bands, k·p interpolation between the k-points): 26 s on 4 vCPUs (Intel Xeon).", "r²SCAN+rVV10 single point with independent-particle optics (5 atoms, 100 k-points, 1 k-point for the optics, 10 empty bands): 15 s on 4 vCPUs (Intel Xeon).", "Together these used 7.0 vCPU-minutes."]}}